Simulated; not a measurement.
{"formula": "TiTaC2", "space_group": "P4/mmm", "property": "surface energy and work function", "of": {"face": "(0 0 1)", "terminations": ["TiC, with TaC at 2.20 Å beneath it as cut", "TaC, with TiC at 2.20 Å beneath it as cut"]}, "method": {"name": "r²SCAN on a slab", "program": "dft", "known_error": "In our r²SCAN tests, work functions were 0.2 eV too low on average and up to 0.7 (37 faces of 16 crystals), and five elements' mean surface energies within 21% of measurement; compounds' are untested."}, "notes": ["The surface stress is rough: in our test on one face of a metal, it went from 0.8 to 1.9 N/m with the mesh and the thickness.", "The cut breaks 41.2 Ti–Ta (3.11 Å), 10.3 Ta–C (2.20 Å) and 10.3 Ti–C (2.20 Å) bonds per nm², for the two new faces together.", "The slab's two sides differ, so its energy and stress are their means, and any pair of numbers is in the order of the terminations.", "The slab is bare and stoichiometric. A learned potential (PET-OMat) chose its cut and starting positions, from which r²SCAN relaxed it, with its middle held. A reconstruction may have been missed, and no other thickness was tried.", "The values leave out spin–orbit coupling."], "values": {"mean_surface_energy_J_per_m2": 1.74, "work_function_eV": [4.01, 3.51], "mean_tensile_surface_stress_averaged_over_directions_N_per_m": 3.8, "outer_atoms_move_out_from_slab_middle_A": [{"Ti": -0.09, "C": 0.01}, {"Ta": -0.14, "C": 0.04}]}, "structure": {"cell": {"a": 3.115, "c": 4.391}, "sites": [["Ti", "1a", 0, 0, 0], ["Ta", "1d", 0.5, 0.5, 0.5], ["C", "1b", 0, 0, 0.5], ["C", "1c", 0.5, 0.5, 0]], "relaxed_in": "r²SCAN", "starting_structure": "an ordered model of a disordered alloy, made by putting other elements into a structure from the Materials Project or the Crystallography Open Database and relaxing it with the learned potential PET-OMat", "slab": {"atoms": 16, "thickness_A": 17.6, "surface_cell": {"a": 3.12, "b": 3.12, "gamma": 90.0}}}, "ground_state": {"method": "r²SCAN", "program": "dft", "energy_above_hull_meV_per_atom": 0, "magnetic_order": "none"}, "run_times": {"this_property": ["The learned potential PET-OMat, first guess at the structure, which DFT may not use (4 atoms): 10 s on 4 vCPUs (AMD EPYC).", "The learned potential PET-OMat, screening and relaxations of candidate slabs, 3 runs (at most 112 atoms): from 28 s (1 face) to 57 s (12 faces) on 16 vCPUs, summing to 2.0 min.", "r²SCAN relaxation in a fixed cell, 3 runs (cell with vacuum): from 7 s (16 atoms, 144 k-points, 5 steps) to 37 s (40 atoms, 54 k-points, 7 steps) on 16 vCPUs (AMD EPYC), summing to 66 s.", "r²SCAN single point, 3 runs: from 8 s (8 atoms, 2,457 k-points) to 35 s (40 atoms, 117 k-points, cell with vacuum) on 16 vCPUs, summing to 70 s.", "r²SCAN single point, 3 runs: from 11 s (4 atoms, 4,860 k-points) to 40 s (16 atoms, 324 k-points, cell with vacuum) on 4 vCPUs (Intel Xeon), summing to 82 s.", "Together these used 74 vCPU-minutes.", "These runs were for 3 cuts of its faces together."]}}